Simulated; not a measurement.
{"formula": "C10H18N2O8Zn", "space_group": "P2_1/c", "property": "point defect", "of": {"defect": "Cl on O's site", "site_is_one_of": [["O", "4e", 0.0183, 0.0802, 0.2449], ["O", "4e", 0.0773, 0.6731, 0.9265], ["O", "4e", 0.1451, 0.6391, 0.6349], ["O", "4e", 0.239, 0.0771, 0.0234]]}, "method": {"name": "r²SCAN+rVV10 supercell at one k-point, searched from several starting structures in PBEsol, corrected for its size, and set against HSE06's band edges", "program": "VASP 6.6.1, with our DFT code for the band edges and the permittivity, and pydefect 0.10.1 for the correction"}, "notes": ["Only the nearest neighbours are listed, so longer bonds may be left out.", "The remaining notes are on the crystal's structure and ground state.", "The gap in r²SCAN+rVV10 is typically 20 to 30% too narrow, by our tests."], "caution": "Some of these results are doubtful; see the notes after them.", "values": {"stable_charges": null, "transition_levels": null, "formation_energy_with_fermi_level_at_valence_band_top_eV": null, "formation_energy_with_fermi_level_in_mid_gap_eV": null}, "structure": {"cell": {"a": 8.327, "b": 11.795, "c": 7.905, "beta": 114.98}, "sites": [["N", "4e", 0.4272, 0.2171, 0.0264], ["H", "4e", 0.1146, 0.7065, 0.5533], ["H", "4e", 0.1226, 0.6594, 0.745], ["H", "4e", 0.162, 0.2411, 0.9423], ["H", "4e", 0.3265, 0.1233, 0.4184], ["H", "4e", 0.3104, 0.6843, 0.2906], ["H", "4e", 0.374, 0.6289, 0.5176], ["H", "4e", 0.4514, 0.563, 0.364], ["H", "4e", 0.4686, 0.6216, 0.8747], ["H", "4e", 0.5286, 0.1601, 0.4082], ["Zn", "2a", 0, 0, 0], ["C", "4e", 0.0077, 0.0352, 0.3829], ["C", "4e", 0.0345, 0.5785, 0.9665], ["C", "4e", 0.2677, 0.1774, -0.0042], ["C", "4e", 0.418, 0.6437, 0.4075], ["C", "4e", 0.4541, 0.1646, 0.4932], ["O", "4e", 0.0183, 0.0802, 0.2449], ["O", "4e", 0.0773, 0.6731, 0.9265], ["O", "4e", 0.1451, 0.6391, 0.6349], ["O", "4e", 0.239, 0.0771, 0.0234]], "relaxed_in": "r²SCAN+rVV10", "starting_structure": "a measured one from the Crystallography Open Database"}, "ground_state": {"method": "r²SCAN+rVV10", "program": "our DFT code", "energy_above_hull_meV_per_atom": 180, "magnetic_order": "none"}, "notes_on_the_results": {"notes": ["Charges from +1 to −1 were calculated, in a supercell of 156 atoms whose images lie 8.7 Å apart. There, at one mean-value k-point, away from Γ, VASP relaxed twelve defect structures with PBEsol, and then, with r²SCAN+rVV10, the best at each charge that the defect held. A relaxation stops, often at its first step in the second functional, once it is predicted to gain under 4 meV more in the first or 8 meV in the second, and that gain is counted. One that runs out of steps may have up to 50 meV left. The size correction (after Kumagai and Oba) uses a static permittivity of 3.4 to 5.0 by axis. Of the four sites that O has, only three were calculated.", "The band edges are HSE06's, by our DFT code, 4.6 eV apart. Aligned by the mean electrostatic potential, HSE06's valence-band top lies 0.80 eV below r²SCAN+rVV10's, and its conduction-band bottom 0.44 eV above r²SCAN+rVV10's, whose gap is 3.35 eV with the supercell's settings. Unless it is said below, a deep level stays put while those edges move, so its depth changes by that edge's shift.", "The defect's levels aren't settled, since at a charge of 0 and −1 a run didn't finish or didn't settle.", "The study goes on without counting those runs of the defect, so none of the numbers below is settled. That leaves no calculated state at a charge of −1, though one there may be stable. It may lie far lower, so any formation energy below may be far too high, and any charge beyond those that were calculated is a guess. As the Fermi level rises through the gap, the defect's charge goes from +1 to 0. (+1/0) lies 2.07 eV above the valence-band top and 2.53 eV below the conduction-band bottom: its electron traps itself on and around one C (one with 2 C and 1 O neighbours). That comes from the closed shell's own orbital, counted from the band edge, which avoids the self-interaction that spreads such a carrier. This level moves with that edge, so HSE06's shift is no part of its depth. In our tests an electron that spreads this far over its neighbours came out up to 1 eV deeper than in HSE06, where that charge often wasn't stable.", "At a charge of +1, it has 2 H at 1.82 to 1.85 Å, where O had 2 H at 0.99 Å, and lies 0.3 Å off the site, and 2 H atoms have moved 0.8 Å away from the defect's site. At a charge of 0 the defect has the trapped electron. 31% of its orbital is on one C, with 27% on another C and 36% in all on two O nearby. The first C's bond to O, of 1.31 Å, lengthens by 0.07 Å, and its 2 bonds to C, of 1.44 Å, lengthen by 0.01 Å. The C moves 0.26 Å out of the plane of those three.", "Formation energy, not settled: 2.41 eV with the Fermi level in mid-gap (0.34 eV at the valence-band top and 2.41 eV at the conduction-band bottom), with chemical potentials, counted from the elements at 0 K, of −2.39 eV for Cl and −2.55 eV for O, in equilibrium with elemental C, solid H₂O from the Materials Project, solid NH₃·H₂O, solid (NH₄)₂CO₃·H₂O from OQMD and solid NH₄Cl from the Materials Project. By these energies the crystal can't form from H₂, N₂ and O₂ at 1000 K and 1 bar (−0.71 eV for H, −1.03 eV for N and −1.10 eV for O), so, of the growths that its competing phases allow, the one that needs the least of those gases is taken, whether or not it is the best. These energies put the crystal 180 meV per atom above its competing phases of other formulas, so it is taken as level with them, which narrows the chemical potentials' range or fixes them.", "At a charge of 0 the defect can capture a hole from the valence-band top, which frees 2.07 eV. Its luminescence isn't settled, since its levels aren't, so these numbers are only for information. The atoms then move, by 2.4 amu^½ Å in mass-weighted distance, and give 1.38 eV to phonons, so the emission peaks at 0.69 eV. Of that relaxation, 0.25 eV is the correction for the cell's size, mostly for the ions' polarisation beyond it. The motion and its forces are only those within the cell. By the forces that set off that motion, the phonons' mean energy is 136 meV, and so the Huang–Rhys factor is 10. That makes the band 1.02 eV wide at half its height in the cold, and 1.02 eV at 300 K. The two states' parabolas cross 0.09 eV up, which is the classical barrier to capture without light. Any error in HSE06's gap passes into these energies.", "At a charge of 0 and −1 at least one starting structure didn't settle, or rearranged the whole cell, and is left out. It didn't settle on every site, so a lower one may have been missed.", "The remaining notes are on the crystal's structure and ground state.", "The crystal's relaxation moved far from the starting structure.", "Its volume ends 5% smaller than in the measured structure from which it began. The calculation leaves out thermal and zero-point expansion."], "on_the_method": {"known_error": "Twenty donors' levels were 0.15 eV from measured ones on average, but the seven deeper than 0.1 eV were 0.4 off and the worst 1.4; formation energies were 0.5 eV off for Schottky and Frenkel pairs, nearly all in halides, and a like calculation of neutral oxygen vacancies was 0.8 eV off."}}, "run_times": {"this_property": ["Our DFT code, r²SCAN single point, 2 runs (78 atoms): 8 s (20 k-points) and 20 s (60 k-points) on 16 vCPUs (AMD EPYC).", "Our DFT code, r²SCAN single point with band energies, 3 runs (78 atoms): from 20 s (20 k-points, bands at 30 k-points) to 32 s (32 k-points, bands at 4 k-points) on 16 vCPUs, summing to 73 s.", "Our DFT code, HSE06 single point with band energies (78 atoms, 10 k-points, bands at 2 k-points): 2.5 min on 32 vCPUs (AMD EPYC).", "Our DFT code, r²SCAN DFPT Γ-point phonons, permittivity and Born charges with their ground state (78 atoms, 20 k-points, further k-points of its own for the field's response): 4.6 min on 16 vCPUs (AMD EPYC).", "pydefect, finite-size charge corrections, 14 runs: 3 to 7 s each on 4 vCPUs (AMD EPYC), summing to 57 s.", "Its runs, timed or not, include those on the perfect crystal, and any on an element, but not those behind its hull of competing phases."]}}